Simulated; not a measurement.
{"formula": "HfRu4Zn2Ge", "space_group": "P4/mmm", "property": "Bader charges", "method": {"name": "r²SCAN, with Bader's analysis of the density", "program": "our DFT code", "known_error": "In our tests on over 100 crystals, our DFT code's and VASP's mean charges of an element differed by 0.01 e in the median, and by about 0.3 e at most, in perchlorates, where our DFT code's match a calculation with all the electrons."}, "notes": ["Sites are numbered by element in the order of the structure's list, and are given only where an element's atoms differ by 0.05 e or more.", "A Bader charge is not an oxidation state: in a salt it's usually smaller, and in an alloy it also counts how the atoms share the space.", "Our own script averages the atoms' charges, and gives any maximum of the density on a bond between two like atoms of a non-metal or metalloid to those atoms.", "Electrons between the atoms, as in an electride, count as an atom's unless the density has a maximum there.", "The values leave out spin–orbit coupling."], "caution": "The crystal's structure or ground state is in some doubt; see the notes after the results.", "structure": {"cell": {"a": 4.309, "c": 6.139}, "sites": [["Hf", "1a", 0, 0, 0], ["Ru", "4i", 0, 0.5, 0.2689], ["Zn", "1b", 0, 0, 0.5], ["Zn", "1c", 0.5, 0.5, 0], ["Ge", "1d", 0.5, 0.5, 0.5]], "relaxed_in": "r²SCAN", "starting_structure": "a calculated one from the Open Quantum Materials Database"}, "values": {"mean_charges_e": {"Hf": 1.63, "Ru": -0.6, "Zn": 0.28, "Ge": 0.21}, "charges_of_unlike_sites_e": {"Zn1": 0.38, "Zn2": 0.19}, "mean_basin_volumes_Å3": {"Hf": 12.1, "Ru": 16.8, "Zn": 11.1, "Ge": 12.7}}, "ground_state": {"method": "r²SCAN", "program": "our DFT code", "energy_above_hull_meV_per_atom": 89, "magnetic_order": "ferromagnetic", "kind_of_order_is_decided_in_this_method": false}, "notes_on_the_results": {"notes": ["The remaining notes are on the crystal's structure and ground state.", "The magnetic order is undecided, since the lowest states are too close to rank with confidence. DFT often gives a metal weak moments that the real one lacks, so this one's may not be real."]}, "run_times": {"this_property": ["Our DFT code, r²SCAN single point with Bader charges (8 atoms, 768 k-points, spin-polarised): 99 s on 4 vCPUs (Intel Xeon)."]}}